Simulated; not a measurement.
{"material": "amorphous Hf₇₀Zr₁₉Nb₁₁ oxide", "nominal_atomic_percent": {"Hf": 22.91, "Nb": 3.6, "O": 67.27, "Zr": 6.22}, "how_its_cells_were_made": "The learned potential PET-MAD-S 1.6 cooled 6 melts of about 100 atoms (starting temperature 4100 to 4300 K) at 89 to 96 K/ps, with its pressure corrected to DFT's, to 45% of their starting temperature, and then to 300 K in a few ps. VASP, in r²SCAN+rVV10 without spin, then relaxed each glass's atoms and volume at 0 K. Springs kept the hot anions from pairing. So fast a quench leaves more disorder than a real glass has, and the composition may really crystallise or unmix.", "cells": 6, "density": {"method": "The volume that VASP's r²SCAN+rVV10 gave after the learned potential's quench.", "known_error": "It was 4% from the measured density (root mean square) in 45 oxide glasses and dense films.", "g_per_cm3": 8.16}, "thermal_conductivity": {"method": "Calculated by the harmonic theory of Allen and Feldman, in r²SCAN+rVV10 without spin, by our plane-wave PAW DFT code. That relaxed each cell's atoms again at its volume, to 0.003 eV/Å, and found its force constants by perturbation theory, at 500 eV and Γ. They were interpolated to 4×4×4 wavevectors, with the long-ranged forces of the Born charges. A mode's diffusivity sums its couplings to the others by the heat flux, and we gave that sum's delta function a Gaussian's standard deviation of 1.1 to 1.2 meV, which is four spacings of the lower half of the modes. The modes have Bose–Einstein statistics, and the structure is frozen at every temperature. Anharmonicity, the long free paths of sound waves, any electrons' heat and a film's interfaces are left out.", "known_error": "It usually reads low, and it failed its check on films. For about 55 bulk oxide glasses at room temperature, it gave a median 0.8 of the measured value, and 0.65 to 1.1 for eight in ten. About a quarter of those were measured as diffusivities, which we multiplied by our own heat capacities. For 19 oxide and nitride films the median was 0.8 too, but that range was 0.5 to 1.6, and it predicted the changes between one laboratory's films no better than assuming none. In–Zn and In–Ga–Zn oxides read 0.45 to 0.75, and no oxide of Hf or Zr could be checked. Other temperatures are nearly unchecked, and the cold values can be much lower still, as Si₃N₄'s was at 100 K.", "numerical_tests": "In tests on three to fourteen oxide cells each, other k-points, a higher cutoff or HSE06 moved the value at 300 K by under 2%. Twice the atoms moved Al₂O₃'s by 2%, and SiO₂'s by −1 ± 8%. VASP's force constants, with our own sum, agreed within 3% in two cells.", "cautions": ["Some of these results are doubtful; see the notes after them."], "at_300_k_w_per_m_k": 0.892, "its_standard_error_over_the_cells": 0.02, "by_cell_at_300_k_w_per_m_k": {"1": 0.928, "2": 0.858, "3": 0.906, "4": 0.925, "5": 0.937, "6": 0.799}, "thermal_diffusivity_at_300_k_mm2_per_s": 0.352, "by_temperature_w_per_m_k": {"100 K": 0.427, "150 K": 0.598, "200 K": 0.728, "250 K": 0.824, "300 K": 0.892, "400 K": 0.978, "500 K": 1.03, "600 K": 1.06}, "notes_on_the_results": {"cautions": ["In cells 2, 3 and 6, some interpolated modes away from Γ are imaginary, and are left out."]}}, "minimum_thermal_conductivity": {"method": "Cahill and Pohl's formula, for comparison, with the speeds of sound from Voigt's averages of VASP's r²SCAN+rVV10 elastic constants. For those a learned potential proposed how the ions follow a strain.", "known_error": "For about 75 oxides and nitrides, the value at 300 K was a median 1.0 times the measured one, and 0.7 to 1.6 for eight in ten. Such cells' Young's moduli average about a fifth under the measured ones, so the speeds are probably a tenth low.", "longitudinal_and_transverse_speeds_km_per_s": [4.89, 2.5], "at_300_k_w_per_m_k": 0.92, "at_high_temperature_w_per_m_k": 1.0}, "thermodynamics": {"method": "Our harmonic sums over the same r²SCAN+rVV10 modes of our DFT code, at constant volume.", "known_error": "They weren't checked against measurements. They leave out anharmonicity, expansion, the glass transition and the configurational entropy.", "heat_capacity_j_per_g_k": {"100 K": 0.128, "150 K": 0.193, "200 K": 0.244, "250 K": 0.282, "300 K": 0.31, "400 K": 0.346, "500 K": 0.366, "600 K": 0.379}, "vibrational_entropy_at_300_k_j_per_k_and_mole_of_atoms": 19.9, "zero_point_energy_mev_per_atom": 68.3}, "vibrations": {"method": "Our sums over the same harmonic r²SCAN+rVV10 modes and Allen–Feldman diffusivities of our DFT code, with the cells pooled. A participation ratio is 1 where all atoms share a mode's energy equally.", "known_error": "They weren't checked against measurements. In four cells of various glasses, VASP's wavenumbers agreed within about 5 cm⁻¹ (root mean square). So small a cell describes the lowest band poorly, and overstates a localised mode's participation ratio.", "columns": ["per cent of the modes", "their mean diffusivity in mm²/s", "per cent of the conductivity at 300 K", "their mean participation ratio at Γ", "per cent of the infrared intensity at Γ, by the Born charges of every cell"], "by_wavenumber_per_cm": {"0 to 50": [1.8, 0.882, 5.8, 0.18, 0.1], "50 to 100": [7.4, 0.488, 13.4, 0.23, 0.7], "100 to 150": [9.7, 0.409, 14.4, 0.26, 1.5], "150 to 200": [8.6, 0.36, 11.0, 0.34, 3.4], "200 to 250": [8.8, 0.295, 8.9, 0.38, 6.9], "250 to 300": [7.5, 0.289, 7.1, 0.39, 10.4], "300 to 350": [7.1, 0.306, 6.7, 0.38, 16.4], "350 to 400": [7.1, 0.332, 6.8, 0.37, 13.8], "400 to 450": [7.2, 0.325, 6.3, 0.35, 10.0], "450 to 500": [7.0, 0.307, 5.3, 0.33, 9.2], "500 to 550": [6.3, 0.296, 4.2, 0.31, 7.8], "550 to 600": [5.5, 0.279, 3.2, 0.29, 6.6], "600 to 650": [4.2, 0.3, 2.3, 0.27, 4.5], "650 to 700": [3.2, 0.309, 1.7, 0.29, 3.2], "700 to 750": [3.3, 0.321, 1.6, 0.26, 1.8], "750 to 800": [2.9, 0.254, 1.0, 0.21, 1.9], "800 to 850": [1.8, 0.162, 0.3, 0.12, 1.0], "850 to 900": [0.8, 0.042, 0.0, 0.05, 0.6], "900 to 950": [0.1, 0.064, 0.0, 0.02, 0.2]}}, "dielectric_response": {"method": "Perturbation theory in r²SCAN+rVV10 by our DFT code, on a shifted 2×2×2 mesh, with the ions' part from the harmonic modes at Γ. One soft mode can dominate that part in a cell, so these are medians over every cell.", "known_error": "These weren't themselves checked against measurements. In 356 oxide cells both constants were a median 2% above those of a method in VASP, whose static constant erred by about 25% against measured oxides. That one was 1.6 to 1.8 times too high for five of nine films with much La or Zr, and only 0.4 to 0.6 of the four highest measured constants, those of Nb₂O₅, SrTa₂O₆, LaLuO₃ and a bismuth borate.", "electronic_dielectric_constant": 4.61, "static_dielectric_constant": 21.6, "mean_born_charges_e": {"Hf": 5.13, "Nb": 5.86, "O": -2.54, "Zr": 5.19}}, "run_times": ["r²SCAN+rVV10 relaxation, perturbation theory with a field and Allen–Feldman sums in our DFT code, 6 runs (97 to 101 atoms): 637 to 954 s each on 16 vCPUs (AMD EPYC)."]}